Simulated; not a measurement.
{"formula": "LaRuIn2", "space_group": "Cmcm", "property": "optical response and colour of a metal", "method": {"name": "r²SCAN", "program": "dft", "known_error": "In our tests on 21 metals, its reflectance near 633 nm missed the measured one by 4 percentage points in the median, but by 19 to 28 in copper, TiN and AuAl₂, and in an earlier test by 38 in VN."}, "notes": ["The spectrum is that of independent particles, without local fields or spin–orbit coupling. The free electrons' damping isn't calculated, but taken as 0.1 eV. The transitions between bands are smeared by 0.1 eV, and their lifetimes, which would smooth peaks and dips, are left out.", "A reflectance is a flat surface's at normal incidence, and the colour is that of its mirror reflection in daylight. They and ε are means over polarisations. The film is free-standing and has that mean ε, and the sunlight is AM1.5G. The sphere is far smaller than the wavelength, and a value for a range is a mean over photon energy.", "r²SCAN misplaces the f levels of La, so the transitions from or to them are unreliable.", "The lowest plasmon is taken as the first energy at which ε₁ rises through zero with an ε₂ under 2, or under 5 if that zero is sharp. The strongest peak of energy loss can lie far higher. Over 8 eV ε₁ often grazes zero, so the plasmon can be many eV wide, and another zero could have counted. Its energy hasn't been tested against measurement."], "structure": {"cell": {"a": 4.651, "b": 10.085, "c": 7.923}, "sites": [["La", "4c", 0, 0.0504, 0.25], ["Ru", "4c", 0, 0.812, 0.25], ["In", "8f", 0, 0.3472, 0.0468]], "relaxed_in": "r²SCAN", "starting_structure": "a calculated one from the Open Quantum Materials Database"}, "values": {"unscreened_plasma_energy_of_free_electrons_eV": 3.75, "least_unscreened_plasma_energy_over_polarisations_eV": 2.09, "polarisation_of_plasmon_and_onset": "along a", "lowest_plasmon_eV": 12.39, "interband_onset_eV": null, "reflectance_percent": {"450 nm": 47, "550 nm": 47, "633 nm": 48, "650 nm": 47}, "permittivity_at_633_nm": {"ε1": 7.0, "ε2": 20}, "interband_ε2": {"0.5 eV": 18, "0.75 eV": 25, "1 eV": 24, "1.25 eV": 21, "1.5 eV": 15, "2 eV": 19, "3 eV": 15, "5 eV": 9.4}, "colour_CIELAB": {"L*": 74, "a*": 0, "b*": 0, "C*": 0}, "sunlight_absorbed_by_an_opaque_piece_percent": 49, "daylight_through_a_10_nm_film_percent": 24, "width_of_hyperbolic_range_eV": 0.36, "absorption_of_a_small_sphere_in_water_um2_per_um3": {"400 to 700 nm": 13, "700 to 1350 nm": 7.4}, "mean_interband_ε2_from_800_to_2500_nm": 22}, "ground_state": {"method": "r²SCAN", "program": "dft", "energy_above_hull_meV_per_atom": 0, "magnetic_order": "none"}, "notes_on_the_results": {"notes": ["The free electrons' plasma energy is 3.75 eV (4.4 along a, 2.1 along b and 4.3 along c). The plasmon is given for light polarised along a, where the crystal conducts best. That polarisation's ε₁ first rises through zero at 1.61 eV, but with an ε₂ of 13 that is too damped to count as a plasmon. The lowest zero that is sharp, or has little loss, is the plasmon at 12.39 eV.", "Up to 8 eV, the mean ε₂ of the transitions between bands has local peaks of 25 at 0.8 eV and 19 at 2.0 eV. For light polarised along a, the ε₂ of the transitions between bands is already over 1 at 0.3 eV, the lowest energy that is looked at, so no onset is given. A clear window, in which it stays under 1 just above the plasmon, is looked for only where the plasmon lies under 5 eV.", "At 633 nm, by axis, ε is 1.4 + 15i along a, 11 + 32i along b and 8.3 + 11i along c. Depending on the polarisation, it reflects 48% along a, 57% along b and 38% along c, a contrast of 19 points.", "The absorption of a small sphere of it in water has no strong, clear peak between 0.5 and 5 eV, but rises to 56 μm² per μm³ by 5 eV. The sphere's plasmon needs ε₁ near −3.5 and a small ε₂.", "From 0.36 eV to 0.72 eV the crystal is hyperbolic: ε₁ is negative for one polarisation and positive for another, and in both larger in size than ε₂. The loss matters least at 0.51 eV, where ε is −44 + 41i along a, 42 + 21i along b and −65 + 23i along c. Its lower end is set by the positive ε₁, and just beyond it ε is 19 + 22i along b. Its upper end is set by the positive ε₁, and just beyond it ε is 42 + 43i along b."]}, "run_times": {"this_property": ["r²SCAN single point with independent-particle optics (8 atoms, 400 k-points, 87 empty bands): 47 min on 4 vCPUs (AMD EPYC)."]}}